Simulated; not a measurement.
{"fragment": "Al(C2H5)Cl2", "formula": "AlC2H5Cl2", "face": "RhAl(110)", "about": "Part of a network of reactions for the thermal atomic layer deposition of RhAl on itself. The slab was cut from the crystal at rev-vdW-DF2's lattice (a = 2.990 Å), and is 6.4 Å thick, with its lowest 50% of atoms held and Al and Rh outermost. In rev-vdW-DF2 it had the lowest surface energy of 8 endings of 5 low-index faces that aren't polar, each in its smallest cell, at chemical potentials midway between those of the film's equilibria with its two neighbouring solids. In rev-vdW-DF2's tests of this slab with Cl, CO and an adatom, a finer k-mesh than the energies' moved an energy of adsorption by up to 0.04 eV (2.3%), a wider cell (where the site was the same) by 0.009 eV (0.5%), and more held layers by 0.06 eV (3.7%), where the percentages are of those energies' mean size.", "method": "Plane-wave PAW DFT. rev-vdW-DF2 made the structures and vibrations, from starts that learned potentials proposed, and r²SCAN+rVV10, optB88-vdW and RPBE are single points on those structures. optB88-vdW is close kin to rev-vdW-DF2, so their agreement shows little, and RPBE has no dispersion, so it binds large fragments too weakly. A star marks what is adsorbed. Each fragment is alone in its cell on a clean face, where a film that grows is crowded and rough. Energies are electronic, with no zero-point energy unless they say so. The slab is Al32Rh32, with its lowest 32 atoms held, in a cell of 1.01 nm² by 25 Å, with a dipole correction. Its k-mesh is 2×2 shifted for structures and 3×3 for energies, which are extrapolated from a Gaussian smearing of 0.2 eV. Each energy had a search for lower electronic states. rev-vdW-DF2's also tested for a magnet, and the other methods have spin only where it found one. Free molecules and solids were relaxed in rev-vdW-DF2 too, in cells and meshes of their own, and each method has one cutoff for them and the slab. Atoms count as bonded within 1.22 times the sum of their covalent radii plus 0.1 Å, and hollows of different stacking aren't told apart. Wavenumbers are with the slab held still, so by the reduced mass the stretch of a bond to one of its atoms is too low, by up to about half where that atom is much the lighter.", "search": "The learned potential PET-MAD relaxed 112 starts, which were made by docking it at random sites. It then tried 96 changes to the lowest. Another learned potential relaxed 144 more starts. DFT relaxed 6 of the proposed structures.", "known_errors": ["Against 9 binding energies of H, O and small molecules on Ru, Rh and Ir, derived from measurements, the mean absolute error was 0.33 eV (29% of the mean size) in rev-vdW-DF2, 0.49 (43%) in r²SCAN+rVV10, 0.33 (29%) in optB88-vdW and 0.29 (25%) in RPBE. In rev-vdW-DF2, all of them were too strong. RPBE's error is mostly that of NH₃ and two alkanes, which it binds too weakly or not at all. In rev-vdW-DF2, 7 differences between them of over 0.2 eV (0.61 on average) were 25% off, and 100% had the right sign. So rev-vdW-DF2 missed our pass mark (0.2 eV and 25%, with differences under 50% off and 85% right in sign). Trends between faces are barely tested. No measured case had a halogen, a precursor or a large ligand, or was on Mo or a compound.", "In all 26 whole reactions that were checked against tabulated enthalpies (of metal halides, carbonyls and RuO₄), all four methods put the way from the gaseous precursor to the film too far uphill, by a mean 1.6 to 1.9 eV a molecule (47% to 57% of the mean size). Their spread doesn't show this error, and how it's shared among the steps is unknown.", "A random 75 early fragments were searched again, about three times as hard and from another seed. In rev-vdW-DF2 that found a state over 0.1 eV lower (3% of a mean formation energy) in 6 of them, by at most 0.8 eV. The larger ones among them had had about 50 to 65 starts on PET-MAD, where later ones have 112."], "first_starts_that_became_something_else_on_PET-MAD": {"Al(C2H5)Cl* + Cl*": 2}, "adsorption_energy_eV": {"reaction": "Al(C2H5)Cl2(g) → Al(C2H5)Cl2*", "rev-vdW-DF2": -1.94, "r²SCAN+rVV10": -2.2, "optB88-vdW": -1.93, "RPBE": -0.75, "range": "1.45 eV, 85% of their mean size (0.27 eV without RPBE)", "signs": "agree"}, "formation_energy_eV": {"reaction": "Al(solid) + 2 CH4(g) + 2 HCl(g) → Al(C2H5)Cl2* + 2.5 H2(g)", "rev-vdW-DF2": -2.69, "r²SCAN+rVV10": -2.87, "optB88-vdW": -2.94, "RPBE": -1.24, "range": "1.70 eV, 70% of their mean size (0.25 eV without RPBE)", "signs": "agree"}, "desorption": {"about": "Whole, by detailed balance with an ideal gas, assuming that every collision sticks with no barrier, on 15 sites a nm². It may react sooner. The adsorbate's atoms vibrate harmonically on a rigid slab, with imaginary modes and those under 50 cm⁻¹ raised to that, which understates the entropy of what is loosely bound.", "°C": [200, 300, 400], "rev-vdW-DF2_zero_point_change_on_adsorbing_eV": -0.0, "free_energy_of_adsorption_at_10_Pa_eV": {"rev-vdW-DF2": [-0.62, -0.36, -0.1], "r²SCAN+rVV10": [-0.88, -0.62, -0.36], "optB88-vdW": [-0.61, -0.35, -0.09], "RPBE": [0.57, 0.84, 1.1]}, "log10_rate_constant_per_s": {"rev-vdW-DF2": [-2.8, 0.7, 3.0], "r²SCAN+rVV10": [-5.6, -1.6, 1.1], "optB88-vdW": [-2.7, 0.7, 3.1], "RPBE": [9.9, 11.2, 12.0], "range": [15.5, 12.8, 10.9], "range_without_RPBE": [2.9, 2.3, 2.0]}}, "in_rev-vdW-DF2": {"bonded": "Al to 1 Al and 1 Rh; Cl to 1 Rh; Cl to 1 Al and 1 Rh", "bonds_to_the_slab_Å": {"Al1–Rh(s)": [2.43], "Al1–Al(s)": [2.96], "Cl9–Rh(s)": [2.58], "Cl10–Al(s)": [2.46], "Cl10–Rh(s)": [2.76]}, "own_bonds_Å": {"Al1–C2": 1.97, "C2–C5": 1.53, "Al1–Cl9": 2.28, "Al1–Cl10": 2.55}, "bader_charge_e": -0.06, "bader_charges_e": {"Al1": 2.09, "C2": -0.65, "C5": 0.03, "Cl9": -0.71, "Cl10": -0.76}, "work_function_eV": {"clean": 5.05, "with_it": 4.97}, "d_band_centre_of_the_bonded_atoms_when_clean_eV": -1.61, "largest_move_of_a_slab_atom_Å": 0.11, "wavenumbers_cm-1": "29 45 52 70 84 98 118 132 162 203 215 238 267 350 592 610 896 926 983 1150 1207 1360 1388 1436 1447 2893 2917 2947 2965 2977", "poses_and_their_eV_above_it_on_the_structures_mesh": [["Al to 1 Al and 1 Rh; Cl to 1 Al; Cl to 1 Rh", -0.01], ["Al to 1 Al and 1 Rh; Cl to 1 Rh; Cl to 1 Al and 1 Rh", 0.0], ["Al to 1 Al and 1 Rh; Cl to 1 Al and 1 Rh; Cl to 1 Rh", 0.0], ["Al to 1 Al and 1 Rh; Cl to 1 Rh; Cl to 1 Al and 1 Rh", 0.06], ["Al to 2 Al and 1 Rh; Cl to 1 Al (×2)", 0.1], ["Al to 1 Al and 2 Rh; Cl to 1 Rh (×2)", 0.37]], "structure_Å": "Al1 0.00 0.00 2.16; C2 -0.80 -0.71 3.81; H3 -0.07 -0.56 4.63; H4 -1.67 -0.08 4.05; C5 -1.21 -2.18 3.71; H6 -1.71 -2.54 4.63; H7 -1.91 -2.36 2.87; H8 -0.34 -2.84 3.54; Cl9 0.93 2.06 2.49; Cl10 2.25 -1.20 2.14; Al(s) 1.91 -0.20 -0.09; Rh(s) -0.68 -0.19 -0.16; Rh(s) 1.04 2.24 -0.08; Rh(s) 2.83 -2.63 -0.15"}, "run_times": ["a search for a fragment's poses with the learned potential PET-MAD (74 atoms): 857 s on 16 vCPUs (Intel Xeon).", "relaxations with a learned potential, and not DFT (74 atoms): 32 s on one shared H100.", "rev-vdW-DF2 relaxation of a slab, 7 runs (64 to 74 atoms): 21 to 203 s each on 16 vCPUs (AMD EPYC, Intel Xeon).", "rev-vdW-DF2 single point on a slab, with a search for lower electronic states, 4 runs (64 to 74 atoms): 12 to 369 s each on 16 vCPUs (AMD EPYC, Intel Xeon).", "r²SCAN+rVV10 single point on a slab, with a search for lower electronic states, 2 runs (64 to 74 atoms): 72 to 97 s each on 16 vCPUs (AMD EPYC).", "optB88-vdW single point on a slab, with a search for lower electronic states, 2 runs (64 to 74 atoms): 21 to 61 s each on 16 vCPUs (AMD EPYC, Intel Xeon).", "RPBE single point on a slab, with a search for lower electronic states, 2 runs (64 to 74 atoms): 18 to 25 s each on 16 vCPUs (AMD EPYC).", "rev-vdW-DF2 force constants of an adsorbate by finite differences in the DFT code, 2 runs (74 atoms): 336 to 827 s each on 16 vCPUs (AMD EPYC, Intel Xeon)."]}